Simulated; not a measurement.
{"formula": "CuAlSeS", "space_group": "Cc", "property": "quasiparticle band gap", "method": {"name": "G₀W₀ from r²SCAN with the DFT code's correction for the incomplete basis, without phonons or spin–orbit coupling, but for the values that name the coupling", "program": "The DFT code, with the basis correction from", "known_error": "In our tests on 40 compounds of Cu, G₀W₀ from r²SCAN with the basis correction and the self-energy's diagonal alone missed 26 measured band gaps by 0.3 eV on average (by 14% in the median) and by 0.8 at worst, and was too wide in 6 and too narrow in 20. It lay from 0.19 eV below to 0.78 eV above the 14 measured optical gaps, which excitons can lower, and differed from them by 7% in the median. Spin–orbit coupling was included in those tests."}, "notes": ["For the gap with spin–orbit coupling, each band edge is moved as the coupling moves it in r²SCAN.", "Excitons absorb light below this gap: by some tens of meV in a covalent semiconductor, by up to several tenths of an eV in an oxide, and by 1 to 4 eV where molecular ions or separate groups, such as NO₂⁻ or VO₄³⁻, hold them."], "structure": {"cell": {"a": 7.699, "b": 7.698, "c": 6.584, "beta": 125.29}, "sites": [["Cu", "4a", 0, 0.1403, 0], ["Al", "4a", 0.0209, 0.3812, 0.5003], ["Se", "4a", 0.1401, 0.1245, 0.7501], ["S", "4a", 0.1361, 0.3801, 0.2506]], "relaxed_in": "r²SCAN", "starting_structure": "a calculated one from the Open Quantum Materials Database"}, "values": {"band_gap_eV": 2.87, "gap_type": "direct", "valence_top_at": "Γ", "conduction_bottom_at": "Γ", "least_direct_gap_eV": 2.87, "numerical_error_eV": 0.25, "quasiparticle_weight_at_valence_top": 0.72, "quasiparticle_weight_at_conduction_bottom": 0.8, "gap_between_the_same_states_in_r²SCAN_eV": 1.88, "gap_between_the_same_states_with_bare_exchange_eV": 11.5, "band_gap_with_spin_orbit_eV": 2.86, "least_direct_gap_with_spin_orbit_eV": 2.86}, "ground_state": {"method": "r²SCAN", "program": "dft", "energy_above_hull_meV_per_atom": 5, "band_gap_eV": 1.88, "magnetic_order": "none"}, "notes_on_the_results": {"notes": ["On 32 k-points, with the screening and the empty bands cut off at 100 eV, G₀W₀'s gap is an unconverged 2.35 eV between the final edge states. Extrapolating the mesh, from 16 and 32 points, changes that by +0.05 eV. The DFT code's own correction for the incomplete basis, taken from two further runs on that finer mesh, one without it and one with it and with the program's own choice of bands and screening cutoff, changes it by +0.47 eV. The numerical error is about ±0.25 eV, mostly from the basis. The basis's share of that error isn't measured for this crystal, but is taken as 40% of the correction, and at least 0.25 eV.", "The compact d levels of Cu converge very slowly with the basis in GW, so where they form a band edge, the gap rests on the DFT code's correction for that basis, and may be off by a few tenths of an eV.", "Spin–orbit coupling changes r²SCAN's gap by under 0.02 eV.", "As is usual, this G₀W₀ takes only the self-energy's diagonal, and linearises the quasiparticle equation. The weights Z are from the runs without the basis correction.", "The DFT code gives the quasiparticle levels and their correction for the basis, and our own scripts extrapolate them in k-points and interpolate them onto a denser mesh of k-points."]}, "run_times": {"this_property": ["G₀W₀@r²SCAN quasiparticle energies with their ground state, 2 runs (8 atoms, 406 bands, 100 eV screening cutoff): 22 s (16 k-points) and 46 s (32 k-points) on 4 vCPUs (AMD EPYC).", "r²SCAN single point with band energies (8 atoms, 60 k-points, bands at 10 k-points): 15 s on 4 vCPUs (Intel Xeon).", "G₀W₀@r²SCAN quasiparticle energies without the basis correction, with their ground state (8 atoms, 32 k-points, 406 bands, 100 eV screening cutoff): 40 s on 4 vCPUs (Intel Xeon).", "G₀W₀@r²SCAN quasiparticle energies with the basis correction, with their ground state (8 atoms, 32 k-points, 260 bands, 101 eV screening cutoff): 37 s on 4 vCPUs (Intel Xeon).", "r²SCAN+SOC single point with band energies (8 atoms, 60 k-points, with a search for the band edges over many further k-points): 15 s on 16 vCPUs (AMD EPYC).", "Together these used 15 vCPU-minutes."]}}